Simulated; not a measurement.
{"material": "amorphous C₄₂B₃₀N₂₂H₆ at 3.094 g/cm³", "family": "covalent amorphous films", "design": {"base": "C", "second": "H", "second_percent": 6, "third": "B", "third_percent": 30, "fourth": "N", "fourth_percent": 22, "packing": 93}, "nominal_atomic_percent": {"B": 30.0, "C": 42.0, "H": 6.0, "N": 22.0}, "method": "Learned potentials (NEPs) cooled 6 melts of about 105 atoms (starting temperature 4000 K) at 8.8 to 140 K/ps, at the design's density. Of several coolings of each, the amorphous one of lowest energy was annealed by the learned potential PET-MAD. The amorphous ones were 5 from NEP89. r²SCAN+rVV10 then relaxed each glass's atoms at 0 K. Springs hindered gas molecules from forming while it was hot, and where there is Si they also hinder any O from bonding to C or H. The density is an input. So fast a quench leaves far more dangling bonds than a real film has, and the composition may really crystallise or unmix. VASP then calculated the cells in r²SCAN+rVV10 at one k-point, without spin. A cell counts as relaxed if no force is over 0.15 eV/Å. A learned potential proposes how the ions follow a strain or a field, and directions in which it slides are pinned. That can leave one cell's modulus a fifth too high. The moduli are Voigt's averages, an upper bound. Neighbours are counted within 0.4 Å of the sum of their covalent radii but not across four-membered rings, and their means are over the atoms other than hydrogen. The mean bond length averages each kind of bond's median, and leaves out bonds to hydrogen. The formation energy is from the elements' crystals and molecules, whose runs had their own cutoff and k-meshes, with no correction. The electrons' responses are plain r²SCAN's. The spectrum is of independent electrons on a finer mesh, with the empty bands raised by HSE06's shift. The index is at 633 nm, from ε∞ in a finite field, with that spectrum's dispersion. A defect's absorption can pull a cell's index below √ε∞.", "check_against_measurements": {"summary": "Against measurements on deposited films, at their measured densities, this method's mean error, and its root-mean-square error in a change, were: Young's modulus 15% high and 31% (9 cases, and 4 with no value); index 31% high and 76% (10 cases, and 7 with no value); dielectric constant κ 4% low and 23% (13 cases, and 1 with no value). Over amorphous materials of all sorts, they were 1% high and 2% for 50 bond lengths, and 1% high and 13% for 53 coordination numbers. The index did no better than predicting no change. No formation energy or thermal conductivity was compared.", "properties": {"Young's modulus": {"bar": "missed, with an error in a change of 31%, against a bar of 22% and 143% for predicting no change", "least_change_taken_as_resolved": "37%"}, "dielectric constant κ": {"bar": "missed, with an error in a change of 23%, against a bar of 15% and 40% for predicting no change", "least_change_taken_as_resolved": "27%"}, "mean bond length": {"bar": "missed, with an error in a change of 2.7% among films, against a bar of 2% and 22% for predicting no change", "least_change_taken_as_resolved": "4%"}, "mean coordination number": {"bar": "missed, with an error in a change of 13% (15% among films), against a bar of 10% and 69% for predicting no change", "least_change_taken_as_resolved": "17%"}}, "failed": {"refractive index": "an error in a change of 76%, against a bar of 3.5% and 18% for predicting no change"}}, "caution": "Some of these results are doubtful; see the notes after them.", "density_g_per_cm3": {"mean": 3.094, "standard_error": 0.0, "cells": 5}, "youngs_modulus_gpa": {"mean": 579.435, "standard_error": 5.388, "cells": 4}, "mean_coordination": {"mean": 3.815, "standard_error": 0.015, "cells": 5}, "mean_bond_length_angstrom": {"mean": 1.539, "standard_error": 0.004, "cells": 5}, "formation_energy_ev_per_atom": {"mean": 0.026, "standard_error": 0.013, "cells": 5}, "pressure_gpa": {"mean": 23.789, "standard_error": 1.316, "cells": 5}, "reuss_lower_bound_on_youngs_modulus_gpa": 565.712, "neighbours": {"B": {"B": {"number": 0.268, "median_distance_angstrom": 1.84}, "C": {"number": 1.522, "median_distance_angstrom": 1.605}, "N": {"number": 2.07, "median_distance_angstrom": 1.517}}, "C": {"B": {"number": 1.086, "median_distance_angstrom": 1.605}, "C": {"number": 2.382, "median_distance_angstrom": 1.505}, "H": {"number": 0.05, "median_distance_angstrom": 1.081}, "N": {"number": 0.341, "median_distance_angstrom": 1.458}}, "H": {"B": {"number": 0.094, "median_distance_angstrom": 1.209}, "C": {"number": 0.344, "median_distance_angstrom": 1.081}, "N": {"number": 0.594, "median_distance_angstrom": 1.021}}, "N": {"B": {"number": 2.826, "median_distance_angstrom": 1.517}, "C": {"number": 0.652, "median_distance_angstrom": 1.458}, "H": {"number": 0.165, "median_distance_angstrom": 1.021}}}, "notes_on_the_results": {"remarks": ["1 of the 6 melts ended with crystallites or stacked layers, and is left out.", "Cell 2 gave no elastic constants. The learned potential, which proposes the ions' moves, kept sliding into other minima.", "Cell 2 gave no response to a field. Its ε∞ was very uneven or far too large, as a level in the gap can make it, and is left out.", "Cell 3 gave no response to a field. Its ε∞ was very uneven or far too large, as a level in the gap can make it, and is left out.", "HSE06's highest filled and lowest empty levels at Γ, which may be a defect's, lie 1.71, 1.41, 0.78 eV apart in the cells. It puts the six levels on each side of the gap 0.78 eV further apart, on average, than r²SCAN does."]}, "run_times": ["melt and quenches on learned NEPs in LAMMPS, and an anneal on PET-MAD-S 1.6, 6 runs (103 to 107 atoms): 5,211 to 6,112 s each on 4 vCPUs (AMD EPYC).", "r²SCAN+rVV10 relaxation in VASP, 5 runs (103 to 107 atoms): 278 to 801 s each on 16 vCPUs (AMD EPYC, Intel Xeon).", "r²SCAN response to a field in VASP, 3 runs (103 to 107 atoms): 838 to 1,158 s each on 16 vCPUs (AMD EPYC).", "r²SCAN+rVV10 force constants in VASP, 2 runs (104 to 107 atoms): 399 to 921 s each on 16 vCPUs (AMD EPYC, Intel Xeon).", "r²SCAN+rVV10 elastic constants in VASP, 4 runs (104 to 107 atoms): 512 to 762 s each on 16 vCPUs (AMD EPYC, Intel Xeon).", "HSE06 levels in VASP, 3 runs (103 to 107 atoms): 47 to 80 s each on 16 vCPUs (AMD EPYC, Intel Xeon).", "r²SCAN optical spectrum in VASP, 3 runs (103 to 107 atoms): 146 to 262 s each on 16 vCPUs (AMD EPYC).", "r²SCAN+rVV10 force constants in VASP, with no result: 448 s on 16 vCPUs (AMD EPYC).", "r²SCAN+rVV10 elastic constants in VASP, with no result: 646 s on 16 vCPUs (AMD EPYC)."]}